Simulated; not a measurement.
{"formula": "Hf2PdPt3", "space_group": "Pmc2_1", "property": "orbital make-up of the electronic states", "method": {"name": "r²SCAN, with Löwdin's projections of the states", "program": "our DFT code", "known_error": "In our tests on 61 crystals, our DFT code and VASP agreed within 0.05 eV on a centre and 1 point on a share nine times in ten, but another choice of orbitals often changes a share by 10 to 60% of itself, and typically moves a centre by 0.1 eV, or by 0.3 for an early metal's d and 0.7 for a metal's p."}, "notes": ["Our DFT code projects the states on free atoms' orbitals, made orthogonal by Löwdin's method, and our own script averages over energy, so counts and shares are approximate.", "A shell's centre is the mean energy of the middle 80% of its filled states, over all its element's atoms, and its marks are the means around their 10% and 90% points. Its count includes its share of the bonds, so a formally empty shell has one too.", "Energies are from the Fermi level, and states are counted down to −12 eV, or −17 for Hf 5d. A shell may have gaps between its marks, so its centre is a mean and needn't be a level. Weight in a distant band can pull a mark far out, and the centre too.", "Densities of states are of both spins, and are converged to about 5%, except beside narrow peaks and in dips. Those at the Fermi level are averaged over about 0.1 eV, so beside a steep edge they take in its tail.", "The rest of the states lies in shells that aren't named, such as most elements' outer s, or in no orbital, as between the atoms. Most metals' empty p shells aren't projected on, so their neighbours' counts and shares take in part of that weight.", "These states are calculated without spin–orbit coupling, which would split Hf 5d and Pt 5d."], "values": {"filled_shells": {"Hf 5d": {"electrons_per_atom": 2.9, "centre_eV": -3.78, "lower_mark_eV": -6.4, "upper_mark_eV": -0.8}, "Pd 4d": {"electrons_per_atom": 9.2, "centre_eV": -3.85, "lower_mark_eV": -5.7, "upper_mark_eV": -2.1}, "Pt 5d": {"electrons_per_atom": 8.9, "centre_eV": -4.17, "lower_mark_eV": -6.1, "upper_mark_eV": -2.2}}, "states_at_the_fermi_level_per_eV_per_atom": 0.3, "mean_states_per_eV_per_atom_in_ranges_from_the_fermi_level": {"−1.5 to 0 eV": 0.36, "−0.3 to 0 eV": 0.2, "0 to 0.3 eV": 0.59, "0 to 1.5 eV": 0.69}, "shares_at_the_fermi_level_percent": {"Hf 5d": 44, "Pt 5d": 21, "Pd 4d": 9, "the rest": 26}, "states_at_the_fermi_level_per_eV_per_atom_of_its_element": {"Hf 5d": 0.39, "Pd 4d": 0.16, "Pt 5d": 0.12}}, "structure": {"cell": {"a": 4.141, "b": 8.606, "c": 5.659}, "sites": [["Hf", "2a", 0, 0.1446, 0], ["Hf", "2b", 0.5, 0.3553, 0.3204], ["Pd", "2a", 0, 0.488, 0.0478], ["Pt", "2a", 0, 0.1806, 0.5056], ["Pt", "2b", 0.5, 0.0142, 0.2743], ["Pt", "2b", 0.5, 0.3235, 0.8163]], "relaxed_in": "r²SCAN", "starting_structure": "a calculated one from the Alexandria database"}, "ground_state": {"method": "r²SCAN", "program": "our DFT code", "energy_above_hull_meV_per_atom": 51, "magnetic_order": "none"}, "notes_on_the_results": {"notes": ["Within 1.5 eV of the Fermi level the density of states, per eV and atom and averaged over about 0.1 eV, is highest (0.81) at +1.30 eV. Within 1.5 eV of the Fermi level it is lowest (0.16) at −0.15 eV."]}, "run_times": {"this_property": ["Our DFT code, r²SCAN single point with density of states (12 atoms, 252 k-points, 1,536-point k-mesh for the density of states): 73 s on 16 vCPUs (AMD EPYC)."]}}